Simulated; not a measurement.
{"formula": "Sr6TeSe5", "space_group": "C2/m", "property": "electric field gradients and quadrupole couplings", "method": {"name": "r²SCAN+rVV10", "program": "dft", "known_error": "In our tests on 74 crystals, 83 quadrupole couplings of various elements lay typically 10% from the measured ones, and within 25% four times in five, though small ones can be far off."}, "notes": ["The gradients are for atoms at rest. Vzz is the tensor's principal value of largest size. A coupling is the size of eQVzz/h, for the isotope's tabulated quadrupole moment Q (Stone, IAEA, INDC(NDS)-0833, 2021). A site's number counts its element's sites in the structure's order.", "Spin–orbit coupling is left out, which can move the gradients at and beside Te. In our tests it moved some heavy elements' by next to nothing, and Bi's in Bi₂Se₃ by over half.", "The remaining notes are on the crystal's structure and ground state.", "The gap in r²SCAN+rVV10 is typically 20 to 30% too narrow, by our tests.", "With spin–orbit coupling a gap in r²SCAN+rVV10 is usually too narrow, so it needn't be nearer the real one than the gap without."], "values": {"sites": {"Sr1": {"Vzz_1e21_V_per_m2": -1.14, "asymmetry": 0.21, "Vzz_axis": "along its bonds to Se and Te", "isotope": "87Sr", "quadrupole_coupling_size_MHz": 8.38, "highest_NQR_line_MHz": 1.39}, "Sr2": {"Vzz_1e21_V_per_m2": -1.14, "asymmetry": 0.09, "Vzz_axis": "along its bonds to Se and Te", "isotope": "87Sr", "quadrupole_coupling_size_MHz": 8.4, "highest_NQR_line_MHz": 1.4}, "Te": {"Vzz_1e21_V_per_m2": -0.27, "asymmetry": 0.03}, "Se1": {"Vzz_1e21_V_per_m2": 2.12, "asymmetry": 0.52}, "Se2": {"Vzz_1e21_V_per_m2": 1.2, "asymmetry": 0.02}, "Se3": {"Vzz_1e21_V_per_m2": 1.31, "asymmetry": 0.27}}}, "structure": {"cell": {"a": 7.737, "b": 13.398, "c": 7.733, "beta": 109.5}, "sites": [["Sr", "4i", 0.2582, 0, 0.7443], ["Sr", "8j", 0.2432, 0.3281, 0.7456], ["Te", "2a", 0, 0, 0], ["Se", "2d", 0, 0.5, 0.5], ["Se", "4g", 0, 0.3333, 0], ["Se", "4h", 0, 0.1649, 0.5]], "relaxed_in": "r²SCAN+rVV10", "starting_structure": "a calculated one from the Alexandria database"}, "ground_state": {"method": "r²SCAN+rVV10", "program": "dft", "energy_above_hull_meV_per_atom": 13, "magnetic_order": "none"}, "run_times": {"this_property": ["r²SCAN+rVV10 single point with electric field gradients (12 atoms, 5×5×5 k-mesh): 11 s on 16 vCPUs (AMD EPYC)."]}}